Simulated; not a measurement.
{"formula": "AgCd", "space_group": "Pm-3m", "property": "optical response and colour of a metal", "method": {"name": "r²SCAN", "program": "dft", "known_error": "In our tests on 21 metals, its reflectance near 633 nm missed the measured one by 4 percentage points in the median, but by 19 to 28 in copper, TiN and AuAl₂, and in an earlier test by 38 in VN."}, "notes": ["The spectrum is that of independent particles, without local fields or spin–orbit coupling. The free electrons' damping isn't calculated, but taken as 0.1 eV. The transitions between bands are smeared by 0.1 eV, and their lifetimes, which would smooth peaks and dips, are left out.", "A reflectance is a flat surface's at normal incidence, and the colour is that of its mirror reflection in daylight. They and ε are means over polarisations. The film is free-standing and has that mean ε, and the sunlight is AM1.5G. The sphere is far smaller than the wavelength, and a value for a range is a mean over photon energy. The dip is the lowest clear local minimum from 390 to 750 nm, and its place is only rough.", "r²SCAN puts the filled d bands of Ag too high, so any transitions from them begin too low, in a true metal by some tenths of an eV.", "The lowest plasmon is taken as the first energy at which ε₁ rises through zero with an ε₂ under 2, or under 5 if that zero is sharp. The strongest peak of energy loss can lie far higher."], "values": {"unscreened_plasma_energy_of_free_electrons_eV": 9.31, "lowest_plasmon_eV": 6.94, "interband_onset_eV": null, "reflectance_percent": {"450 nm": 65, "550 nm": 59, "633 nm": 57, "650 nm": 64}, "permittivity_at_633_nm": {"ε1": -5.4, "ε2": 8.5}, "dip_in_reflectance": {"wavelength_nm": 620, "reflectance_percent": 55}, "interband_ε2": {"0.5 eV": 1.2, "0.75 eV": 0.34, "1 eV": 0.14, "1.25 eV": 0.07, "1.5 eV": 0.08, "2 eV": 9.0, "3 eV": 9.9, "5 eV": 2.1}, "plasmonic_quality_−ε1/ε2_at_633_nm": 0.64, "colour_CIELAB": {"L*": 81, "a*": 0, "b*": -5, "C*": 5}, "sunlight_absorbed_by_an_opaque_piece_percent": 18, "daylight_through_a_10_nm_film_percent": 30, "absorption_of_a_small_sphere_in_water_um2_per_um3": {"400 to 700 nm": 18, "700 to 1350 nm": 0.89}, "mean_interband_ε2_from_800_to_2500_nm": 0.25}, "structure": {"cell": {"a": 3.345}, "sites": [["Ag", "1a", 0, 0, 0], ["Cd", "1b", 0.5, 0.5, 0.5]], "relaxed_in": "r²SCAN", "starting_structure": "a measured one from the Crystallography Open Database"}, "ground_state": {"method": "r²SCAN", "program": "dft", "energy_above_hull_meV_per_atom": 0, "magnetic_order": "none"}, "notes_on_the_results": {"notes": ["With the transitions between bands, the lowest plasmon lies at 6.94 eV, where the mean ε₁ rises through zero and ε₂, with the free electrons' part, is 1.6.", "Up to 8 eV, the mean ε₂ of the transitions between bands has a local peak of 14 at 2.4 eV. It is already over 1 at 0.3 eV, the lowest energy that is looked at, so no onset is given. But it falls under 1 higher up. Counting only energies below 5 eV, it stays there longest from 0.54 eV, and that stretch ends at 1.73 eV. A clear window, in which it stays under 1 just above the plasmon, is looked for only where the plasmon lies under 5 eV.", "Between 0.5 and 5 eV, a small sphere of it in water absorbs with its most prominent peak at 4.52 eV, where its cross-section for each volume is 244 μm² per μm³ and ε is −3.4 + 2.0i. The sphere's plasmon needs ε₁ near −3.5 and a small ε₂."]}, "run_times": {"this_property": ["r²SCAN single point with independent-particle optics (2 atoms, 1,458 k-points, 12 empty bands): 13 s on 4 vCPUs (AMD EPYC)."]}}